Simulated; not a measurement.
{"material": "amorphous Si₉₄La₆ oxynitride with 70% N", "family": "silicate glasses and oxynitrides", "design": {"base": "Si", "second": "La", "second_percent": 6, "third": null, "third_percent": 0, "fourth": null, "fourth_percent": 0, "nitrogen": 70}, "nominal_atomic_percent": {"La": 2.44, "N": 41.54, "O": 17.8, "Si": 38.22}, "method": "The learned potential PET-MAD-S 1.6 cooled 6 melts of about 102 atoms (starting temperature 3800 to 4200 K) at 84 to 93 K/ps, with its pressure corrected to DFT's, to 45% of their starting temperature, and then to 300 K in a few ps. r²SCAN+rVV10 then relaxed each glass's atoms and volume at 0 K. Springs kept the hot anions from pairing. So fast a quench leaves more disorder than a real glass has, and the composition may really crystallise or unmix. VASP then calculated the cells in r²SCAN+rVV10 at one k-point, without spin. A cell counts as relaxed if no force is over 0.15 eV/Å. A learned potential proposes how the ions follow a strain or a field, and directions in which it slides are pinned. That can leave one cell's modulus a fifth too high. The moduli are Voigt's averages, an upper bound. Neighbours are counted within 1.32 times the cation's usual distance to its three nearest anions, and their means are over the cations. The mean bond length averages each kind of bond's median. The formation energy is from the elements' crystals and molecules, whose runs had their own cutoff and k-meshes, with no correction. ε∞ and the Born charges are plain r²SCAN's. The spectrum is VASP's r²SCAN+U, with a U of 3 eV on La's 4f shell, in Dudarev's form. It is of independent electrons on a 2×2×2 mesh, with the empty bands raised by HSE06's shift from r²SCAN+U's levels. Tauc's line is fitted where α is 30,000 to 200,000 per cm, and no gap is given where it ends well below the cells' lowest transitions. The index is at 633 nm, from ε∞ in a finite field, with that spectrum's dispersion.", "check_against_measurements": {"summary": "Against measurements on dense films and bulk glasses of oxides and oxynitrides, this method's mean error, and its root-mean-square error in a change, were: density 1% low and 5% (45 cases); Young's modulus 18% low and 21% (29 cases); index 1% high and 3% (34 cases); dielectric constant κ 3% low and 37% (76 cases); Tauc gap 13% low and 23% (31 cases, and 1 with no value). Over amorphous materials of all sorts, they were 1% high and 2% for 50 bond lengths, and 1% high and 13% for 53 coordination numbers. No formation energy or thermal conductivity was compared. Those cases had no U on La, so the Tauc gap and the index with it haven't been compared with measurements.", "properties": {"density": {"bar": "met", "least_change_taken_as_resolved": "12%"}, "Young's modulus": {"bar": "missed, with an error in a change of 21% (23% among films), against a bar of 11% and 64% for predicting no change", "least_change_taken_as_resolved": "26%"}, "refractive index": {"bar": "missed, with an error in a change of 4.1% among films, against a bar of 3.5% and 19% for predicting no change", "least_change_taken_as_resolved": "7%"}, "dielectric constant κ": {"bar": "missed, with an error in a change of 37% (45% among films), against a bar of 15% and 90% for predicting no change", "least_change_taken_as_resolved": "45%"}, "Tauc gap": {"bar": "missed, with an error in a change of 23%, against a bar of 9% and 39% for predicting no change", "least_change_taken_as_resolved": "26%"}, "mean bond length": {"bar": "missed, with an error in a change of 2.7% among films, against a bar of 2% and 22% for predicting no change", "least_change_taken_as_resolved": "4%"}, "mean coordination number": {"bar": "missed, with an error in a change of 13% (15% among films), against a bar of 10% and 69% for predicting no change", "least_change_taken_as_resolved": "17%"}}}, "density_g_per_cm3": {"mean": 3.127, "standard_error": 0.05, "cells": 6}, "youngs_modulus_gpa": {"mean": 176.77, "standard_error": 8.596, "cells": 6}, "refractive_index": {"mean": 1.9, "standard_error": 0.011, "cells": 4}, "static_dielectric_constant": {"mean": 8.064, "standard_error": 0.158, "cells": 4}, "tauc_gap_ev": {"mean": 4.536, "standard_error": 0.145, "cells": 4}, "mean_coordination": {"mean": 4.181, "standard_error": 0.027, "cells": 6}, "mean_bond_length_angstrom": {"mean": 1.81, "standard_error": 0.007, "cells": 6}, "formation_energy_ev_per_atom": {"mean": -1.61, "standard_error": 0.015, "cells": 6}, "reuss_lower_bound_on_youngs_modulus_gpa": 169.379, "neighbours": {"La": {"N": {"number": 4.733, "median_distance_angstrom": 2.682}, "O": {"number": 2.4, "median_distance_angstrom": 2.628}}, "N": {"La": {"number": 0.281, "median_distance_angstrom": 2.682}, "Si": {"number": 2.818, "median_distance_angstrom": 1.732}}, "O": {"La": {"number": 0.33, "median_distance_angstrom": 2.628}, "Si": {"number": 1.991, "median_distance_angstrom": 1.644}}, "Si": {"N": {"number": 3.06, "median_distance_angstrom": 1.732}, "O": {"number": 0.931, "median_distance_angstrom": 1.644}}}, "spectrum": {"note": "Near and below the gap it includes the defect states that so fast a quench leaves.", "photon_energy_ev": [3.5, 4.0, 4.5, 5.0, 5.5, 6.0, 6.5, 7.0, 7.5], "epsilon_2": [0.003, 0.008, 0.034, 0.144, 0.388, 0.822, 1.266, 1.687, 2.163]}, "notes_on_the_results": {"remarks": ["HSE06's highest filled and lowest empty levels at Γ, which may be a defect's, lie 3.69, 4.71, 4.37, 3.32 eV apart in the cells. It puts the six levels on each side of the gap 0.95 eV further apart, on average, than r²SCAN+U does.", "Tauc's line is fitted to the cells' mean r²SCAN+U spectrum of independent electrons, raised by that much, where α is 30,000 to 200,000 cm⁻¹. α first reaches 10,000 cm⁻¹ at 4.85 eV and 100,000 cm⁻¹ at 5.95 eV.", "The cells' own indices are 1.885, 1.932, 1.885, 1.897, and those cells' mean density is 3.088 g/cm³."]}, "run_times": ["melt and quench on the learned potential PET-MAD-S 1.6 (with VASP's single points, to correct its pressure), 6 runs (101 to 103 atoms): 4,637 to 9,542 s each on 4 vCPUs (AMD EPYC, Intel Xeon).", "r²SCAN+rVV10 relaxation in VASP, 6 runs (101 to 103 atoms): 264 to 541 s each on 16 vCPUs (AMD EPYC, Intel Xeon).", "r²SCAN response to a field in VASP, 4 runs (101 to 103 atoms): 661 to 1,997 s each on 16 vCPUs (AMD EPYC, Intel Xeon).", "r²SCAN+rVV10 force constants in VASP, 4 runs (101 to 103 atoms): 553 to 935 s each on 16 vCPUs (AMD EPYC, Intel Xeon).", "r²SCAN+rVV10 elastic constants in VASP, 6 runs (101 to 103 atoms): 620 to 1,241 s each on 16 vCPUs (AMD EPYC, Intel Xeon).", "HSE06 levels in VASP, 4 runs (101 to 103 atoms): 150 to 239 s each on 16 vCPUs (AMD EPYC, Intel Xeon).", "r²SCAN+U levels in VASP, 4 runs (101 to 103 atoms): 109 to 171 s each on 4 vCPUs (AMD EPYC, Intel Xeon).", "r²SCAN+U optical spectrum in VASP, 4 runs (101 to 103 atoms): 363 to 873 s each on 16 vCPUs (AMD EPYC)."]}